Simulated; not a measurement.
{"formula": "SnW3(PO4)6", "space_group": "P1", "property": "refractive index and optical absorption", "method": {"name": "r²SCAN+U by independent particles, moved to HSE06's gap, without excitons, local fields, phonons or spin–orbit coupling", "program": "dft", "known_error": "We have no test on magnets, and in our tests on 54 other crystals with direct gaps over 1.2 eV, it missed the refractive index measured below the gap by 3% on average."}, "notes": ["Those differ slightly, which adds to the error of any difference between the runs, and can by itself fail a check.", "In a magnet one shift for all transitions is crude, and those within an ion's own shell, which colour many such crystals, are missing. If p, d or f levels of W form a band edge, spin–orbit coupling mixes them, which can brighten a weak or forbidden transition, though not one that parity forbids.", "Spin–orbit coupling, which is left out, may change the gap and this spectrum.", "The onsets share the error of HSE06's gap. In our one test on a magnet of a 4d or 5d metal HSE06's gap was about 2 eV wider than the measured one, and in 44 magnetic insulators of 3d metals it missed by 0.7 eV on average.", "Coordinates of k are in the reciprocal axes of the conventional cell.", "The remaining notes are on the crystal's structure and ground state.", "The gap in r²SCAN+U may be too narrow, but a U on Mo or W can also open a gap in a crystal that is really a metal.", "The magnetic orders were compared without spin–orbit coupling, which is strong on W, and can change which is lowest.", "r²SCAN+U can choose the wrong magnetic order, or give one to a crystal that really has none.", "With a U, an order of the d orbitals can distort a crystal far more than it really does."], "caution": "Some of these results are doubtful; see the notes after them.", "values": {"refractive_index_at_long_wavelengths": 1.87, "electronic_permittivity": 3.48, "refractive_index_at_589_nm": 1.75, "refractive_index_at_589_nm_by_polarisation": {"at 19° from c": 1.68, "at 50° from b": 1.75, "at 18° from a": 1.81}, "birefringence_at_long_wavelengths": 0.063, "birefringence_at_589_nm": 0.126, "abbe_number": null, "onset_of_direct_absorption_at_1_per_μm_eV": 1.27, "onset_above_band_gap_eV": 0.02, "onset_of_direct_absorption_at_10_per_μm_eV": 3.91, "direct_absorption_at_589_nm_per_μm": 1.7, "efficiency_of_an_ideal_solar_cell_0.5_μm_thick_by_direct_absorption_percent": 23.1}, "structure": {"cell": {"a": 8.566, "b": 8.582, "c": 8.921, "alpha": 118.7, "beta": 90.19, "gamma": 119.73}, "sites": [["Sn", "1a", 0, 0, 0], ["W", "1a", 0.2922, 0.5876, 0.8714], ["W", "1a", 0.5013, 0.9992, 0.5053], ["W", "1a", 0.7828, 0.5795, 0.3591], ["P", "1a", 0.1051, 0.7911, 0.1826], ["P", "1a", 0.1808, 0.7939, 0.686], ["P", "1a", 0.3916, 0.5062, 0.1889], ["P", "1a", 0.6162, 0.508, 0.6873], ["P", "1a", 0.6749, 0.0721, 0.1796], ["P", "1a", 0.8945, 0.0743, 0.6809], ["O", "1a", 0.0192, 0.6751, 0.5205], ["O", "1a", 0.0891, 0.274, 0.7309], ["O", "1a", 0.1206, 0.968, 0.1692], ["O", "1a", 0.1419, 0.6496, 0.0135], ["O", "1a", 0.1767, 0.9601, 0.8554], ["O", "1a", 0.1854, 0.6267, 0.7033], ["O", "1a", 0.1948, 0.3221, 0.153], ["O", "1a", 0.2626, 0.8986, 0.3502], ["O", "1a", 0.3688, 0.9243, 0.6551], ["O", "1a", 0.3964, 0.5583, 0.0464], ["O", "1a", 0.4482, 0.7078, 0.3734], ["O", "1a", 0.4565, 0.5422, 0.7436], ["O", "1a", 0.4941, 0.9029, 0.016], ["O", "1a", 0.542, 0.4613, 0.1926], ["O", "1a", 0.5501, 0.2879, 0.6485], ["O", "1a", 0.6265, 0.0624, 0.3448], ["O", "1a", 0.6277, 0.5121, 0.5212], ["O", "1a", 0.739, 0.2902, 0.2188], ["O", "1a", 0.7453, 0.1202, 0.6626], ["O", "1a", 0.7992, 0.6759, 0.845], ["O", "1a", 0.8282, 0.0309, 0.1515], ["O", "1a", 0.8614, 0.8857, 0.4995], ["O", "1a", 0.8774, 0.029, 0.8277], ["O", "1a", 0.9148, 0.6399, 0.183]], "relaxed_in": "r²SCAN+U (U = 3 eV on W)", "starting_structure": "a calculated one from the Materials Project"}, "ground_state": {"method": "r²SCAN+U", "program": "dft", "energy_above_hull_meV_per_atom": 5, "magnetic_order": "ferromagnetic"}, "notes_on_the_results": {"notes": ["Every transition is moved down by 0.18 eV, which makes the least direct gap 1.26 eV, as in HSE06. That is also its band gap, to within 0.02 eV.", "The transition across r²SCAN+U's least direct gap, at the zone-boundary point k = (0.5, 0, −0.5), is weak: its Kane energy 2|p|²/m is 0.07 eV, as a mean over polarisations. No transition at that point up to 3.0 eV higher has a mean Kane energy of 1 eV.", "The polarisations' onsets lie close together: their spread, from where one reaches 1 per μm to where all do, is 0.04 eV.", "Up to 8 eV, the mean ε₂, smoothed, has peaks of 0.99 at 1.4 eV, 2.2 at 4.7 eV, 1.8 at 5.9 eV and 1.2 at 7.4 eV.", "Light of 589 nm lies above the direct gap, so the index there is the real part of a complex one, which we haven't tested and which can change fast with the wavelength. The mean index rises by 0.0784 from 656 to 486 nm, for an Abbe number of 9.5, which doesn't count, since the crystal absorbs at or near those wavelengths.", "Sunlight (AM1.5G) offers 37.6 mA/cm² above the band gap of 1.25 eV, of which a film 500 nm thick on a mirror, with no reflection at its front, absorbs 26.6. With only the radiative loss of a perfect absorber with that gap, a film's efficiency would be 23.1%.", "HSE06 can hold up moments and open a false gap in a compound of a 4d or 5d metal that is really a metal, as many ruthenates and molybdates are.", "The remaining notes are on the crystal's structure and ground state.", "The crystal's relaxation began in space group R3 with 34 atoms in the primitive cell, and didn't keep that symmetry."]}, "run_times": {"this_property": ["HSE06 single point with band energies (34 atoms, 3×3×3 k-mesh, bands at 9 k-points, spin-polarised): 3.2 min on 32 vCPUs (AMD EPYC).", "PBEsol+U single point, 2 runs (34 atoms, 8 k-points, spin-polarised): 33 to 37 s each on 4 vCPUs (AMD EPYC).", "PBEsol+U search for the lowest filling of the orbitals (34 atoms, 8 k-points, spin-polarised, light settings): 6.1 min on 4 vCPUs (AMD EPYC).", "HSE06 single point with band energies (34 atoms, 3×3×3 k-mesh, bands at 9 k-points, spin-polarised): 13 min on 32 vCPUs (AMD EPYC).", "r²SCAN+U single point with independent-particle optics, 2 runs (34 atoms, 120 k-points, spin-polarised): 3.2 min (1 k-point for the optics, 59 empty bands) and 45 min (117 empty bands) on 16 vCPUs (AMD EPYC).", "Together these used 22 vCPU-hours."]}}